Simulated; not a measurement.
{"formula": "Ti2Co2Ni", "space_group": "Cmcm", "property": "Bader charges", "method": {"name": "r²SCAN, with Bader's analysis of the density", "program": "our DFT code", "known_error": "In our tests on over 100 crystals, our DFT code's and VASP's mean charges of an element differed by 0.01 e in the median, and by about 0.3 e at most, in perchlorates, where our DFT code's match a calculation with all the electrons."}, "notes": ["Sites are numbered by element in the order of the structure's list, and are given only where an element's atoms differ by 0.05 e or more.", "A Bader charge is not an oxidation state: in a salt it's usually smaller, and in an alloy it also counts how the atoms share the space.", "Our own script averages the atoms' charges, and gives any maximum of the density on a bond between two like atoms of a non-metal or metalloid to those atoms.", "Electrons between the atoms, as in an electride, count as an atom's unless the density has a maximum there.", "The remaining notes are on the crystal's structure and ground state.", "r²SCAN puts the magnetic metals Cr, Fe and Co too low in energy beside many of their compounds, so one that has been made can seem unstable, most of all where that element is among its competing phases.", "r²SCAN can give a metal moments that are too large, or that the real one lacks, and can choose the wrong order."], "values": {"mean_charges_e": {"Ti": 1.34, "Co": -0.81, "Ni": -1.06}, "charges_of_unlike_sites_e": {"Co1": -0.41, "Co2": -1.21}, "mean_basin_volumes_Å3": {"Ti": 9.6, "Co": 14.8, "Ni": 15.1}}, "structure": {"cell": {"a": 3.011, "b": 20.699, "c": 4.099}, "sites": [["Ti", "4c", 0, 0.0509, 0.25], ["Ti", "4c", 0, 0.8427, 0.25], ["Co", "4c", 0, 0.2502, 0.25], ["Co", "4c", 0, 0.4464, 0.25], ["Ni", "4c", 0, 0.6477, 0.25]], "relaxed_in": "r²SCAN", "starting_structure": "a calculated one from the Alexandria database"}, "ground_state": {"method": "r²SCAN", "program": "our DFT code", "energy_above_hull_meV_per_atom": 94, "magnetic_order": "ferrimagnetic"}, "run_times": {"this_property": ["Our DFT code, r²SCAN single point with Bader charges (10 atoms, 800 k-points, spin-polarised): 28 s on 16 vCPUs (AMD EPYC)."]}}